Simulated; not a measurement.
{"film": "amorphous In–Ga–Zn oxide (In:Ga:Zn = 4:1:1)", "defect": "one added Cl", "series": "Added Cl atoms in amorphous In–Ga–Zn oxide (In:Ga:Zn = 4:1:1), from site to site", "method": "Plane-wave PAW DFT in our DFT code, at the one k-point (¼, ¼, ¼) and at the film's own fixed lattice. r²SCAN found the structures, with the middle of a smooth cutoff at 330 eV in the searches and then at 540 eV. HSE06, DD-PBE0 and HISS are single points at those structures, at 510 eV. DD-PBE0 has 1/ε∞ = 0.257 of exact exchange, by the film's calculated ε∞, and HISS is a double range-separated hybrid. An even number of electrons was relaxed without spin, and then tested for a lower magnetic state in r²SCAN, but not in the hybrids. \"HSE06, relaxed\" is no single point, but has each structure converged again in HSE06. At each charge DFT relaxed starting structures about the site. Where a first round of those gave a form of the wanted sort, with an even number of electrons, a learned potential proposed more. The lowest form of that sort was taken, which needn't be the lowest in the cell. Where hops were searched, it then settled, step by step, into any lower minimum that it reaches with its charge kept, either over less than 0.2 eV or, if that minimum is no hop away, by a way no higher than its lowest hop. The film wasn't annealed about it. Only the ion Cl⁻ was searched, between the film's atoms or in the place of an O that it pushes out. The first starts lay within about 3.5 Å of the chosen O, and were followed wherever they relaxed to. A formation energy has the Fermi level at the same method's conduction edge, counts Cl from ½Cl₂ at rest, and has Kumagai and Oba's correction for a charge's images. The edges are from a 2×2×2 mesh through Γ. Electrons that spread over more than a quarter of the atoms are the band's, and give no value. Atoms' charges and spins, lengths and harmonic wavenumbers are r²SCAN's, the last with all but the defect's own atoms held. A free energy adds the ideal gases, those atoms' modes and an O₂'s spin states, less the chosen O's three modes for each O of the film that those atoms include or replace, and no other change in the film's vibrations or edges. To see whether the glass itself had relaxed, each of r²SCAN's forms was undone and relaxed, which can miss a gain. A form one hop away wasn't, and may include one. It's the end of a hop that was recorded, and others may end lower. In, Ga and Zn count as bonded to O, F or N within 2.65, 2.35 and 2.5 Å, and to Cl within 0.35 more. Two anions are bonded within 2.1 Å, or 2.3 with Cl. A metal's count of O leaves out an added O₂. Its bond to O is broken or made if it passes that length by 0.15 Å on both sides. Coordinates are in Å from the middle of the defect's anions, or from the O that has most of a lone hole, as are a form's distances to the chosen site and to other forms. The film's change leaves out any atom that is added or taken out, with its bonds.", "film's_making": "The film is modelled by 7 cubic, periodic and stoichiometric cells of 174 atoms, with no surface and no hydrogen of their own. A learned potential cooled each from a melt, at 10 K/ps from 1,900 to 700 K, at no pressure. 1 more of this film's cells was dropped for beginning to crystallise. r²SCAN relaxed the cells to zero pressure, though a cube keeps a shear stress of about 1 GPa, and aged them: it put a vacancy (neutral, and +2) or a proton at each O, or a hydride beside each metal atom, relaxed, undid that and relaxed again, and kept any form that was over 0.04 eV lower with no O–O or metal–metal bond. A wider search can still find lower ones. A sputtered or ALD film isn't made so, and its structure may differ.", "known_errors": "At 30 sites of ten such defects in three compositions, r²SCAN's search was repeated with up to twice the starts and other random shakes. Of their 55 forms, 51 kept their energy within 0.05 eV. The other four differed by 0.3 to 0.5 eV (20 to 35% of r²SCAN's mean gap), two each way, so a search can miss a lower form. In cells four times as large, relaxed again in r²SCAN at the lower cutoff and with no new search, 55 formation energies moved by 0.13 eV, and 39 levels by 0.12 (root mean squares; both about 9% of that gap). Those of charged added O, of two holes and of two trapped electrons moved by up to 0.5. At the same structures, 16 r²SCAN levels differed in VASP by 0.04 eV, and 47 formation energies by 0.08 (root mean squares; 3 and 6% of that gap).", "lab_check": "No energy or level of this defect in an amorphous film was compared with a measurement, so those and their trends with composition are unchecked. In crystals, the enthalpies of making ZnCl₂, GaCl₃ and InCl₃ from their metals' oxides and Cl₂, with O₂ given off, were compared with measured ones, at 298 K and with r²SCAN's harmonic modes. HSE06's were 0.06 eV off for each Cl (a root mean square; 25% of these small enthalpies), within our bar of 0.2 eV, r²SCAN's 28%, DD-PBE0's 24% and HISS's 9%. HSE06's changes between metals were off by 12% of the measured changes, within our bar of 50%. None has dispersion, which would lower these open crystals, so errors may cancel there. HSE06's gap of amorphous InGaZnO₄ is 21% under measured ones, and DD-PBE0's and HISS's are 8 to 9% over.", "cell": {"atoms": "In48 Ga12 Zn12 O102", "side_Å": 13.16, "film's_density_g/cm³": 6.37}, "site": "cell 1, site 98, an O that was chosen at random, apart from its cell's others, though its defect then led to a lower form of the cell", "cell's_gap_eV": {"r²SCAN": 1.15, "HSE06": 2.18, "DD-PBE0": 2.94, "HISS": 3.08, "HSE06, relaxed": 2.23}, "calculated_static_permittivity_in_the_correction": 14.0, "charges": [{"charge": "−1", "starting_structures": "46", "it_is": "a chloride ion", "its_anions": [{"atom": "Cl", "its_metals_(and_how_many_O_each_has)": "Zn at 2.40 Å (4 O), In at 2.55 Å (5 O), In at 2.78 Å (5 O), In at 2.98 Å (5 O)", "Bader_charge_e": -0.67}], "from_the_chosen_site_Å": 3.37, "film's_change": {"furthest_move": "O by 2.94 Å", "move_over_0.5_Å": "10 O and 4 In", "bonds_broken": "7 In–O and 2 Zn–O", "bonds_made": "7 In–O, 2 Ga–O and 3 Zn–O"}, "atoms_within_3.5_Å_xyz": "Cl 0.00 0.00 0.00; Zn 1.64 -0.91 -1.49; In -0.69 2.14 -1.20; In -0.63 -2.70 0.27; In 0.16 1.71 2.44; O 1.60 0.23 2.51; O -2.52 1.03 -1.28; O 2.63 0.95 -1.18; O 1.41 -2.67 -0.41; O -1.02 2.76 0.94; O -0.22 -2.21 2.30; O -1.88 -2.14 -1.51; O -1.75 0.75 2.69; O 0.45 -1.62 -2.94; O -2.58 -1.95 1.06; In -3.31 -0.71 -0.51; Ga 2.47 2.47 0.01", "its_own_atoms'_wavenumbers_cm⁻¹": [257, 202, 168], "formation_energy_eV": {"r²SCAN": -0.44, "HSE06": -0.1, "DD-PBE0": -0.45, "HISS": -0.39}, "of_which_the_images'_correction_in_r²SCAN_eV": 0.07, "to_add_for_a_free_energy_eV": {"against": "1 bar of Cl₂"}}], "notes": ["Adding this defect and undoing it lowered the cell by 0.18 eV in r²SCAN, so the search began again from the lower cell, in which the chosen O may have moved, and all values are counted from that.", "At charge −1, a lower form was kept from the search before that. Its film's change may include the difference between the two cells.", "At charge −1, relaxing in HSE06 led to another structure, with a move of 0.5 Å, so that has no value.", "At charge −1, the film doesn't go back once the defect is undone, but in r²SCAN stays 0.28 eV over where it began."], "note_on_the_runs": "A run of rough relaxations has up to four, with the time of all and the steps of the longest.", "run_times": ["rough r²SCAN relaxations of a search, in our DFT code, 33 runs (174 to 175 atoms): 80 to 1,481 s each on 4 vCPUs (AMD EPYC, Intel Xeon).", "relaxations with a learned potential, and not DFT, 2 runs (175 atoms): 6 to 8 s each on one shared H100.", "r²SCAN relaxation and single point, in our DFT code, 3 runs (174 to 175 atoms): 220 to 303 s each on 8 vCPUs (AMD EPYC, Intel Xeon).", "single points in HSE06, DD-PBE0, HISS, with the search for lower states, in our DFT code, 2 runs (174 to 175 atoms): 46 s each on one H100.", "HSE06 relaxation and single point, in our DFT code, 2 runs (174 to 175 atoms): 28 to 42 s each on one H100.", "r²SCAN force constants by finite differences, in our DFT code, 2 runs (174 to 175 atoms): 177 to 274 s each on 8 vCPUs (AMD EPYC).", "the molecule Cl₂ in each method, with its modes, in our DFT code (2 atoms): 248 s on 8 vCPUs (Intel Xeon).", "rough r²SCAN relaxations of a search, in our DFT code (174 atoms): 38 s on 8 vCPUs (AMD EPYC).", "single points in r²SCAN, HSE06, DD-PBE0, HISS, with the search for lower states, in our DFT code (174 atoms): 178 s on one H100.", "single points in HSE06, with the search for lower states, in our DFT code (174 atoms): 43 s on one H100.", "r²SCAN relaxation and single point, in our DFT code (174 atoms): 14 s on one H200."]}